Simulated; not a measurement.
{"material": "Au(001) on TiO₂(101) (anatase structure)", "family": "metal films on oxides and halides", "design": {"metal": "Au(001)", "substrate": "anatase(101)"}, "interface": "Au(001) on TiO₂(101) (anatase structure)", "metal_structure": "fcc", "model": "A clean film on a clean face, at 0 K. It is strained to a common cell with at least six of its atoms to a layer, and never to a smaller one or a multiple of that, even where the two lattices match, so it usually meets the face at many different sites. The work of adhesion is the work to part them, or twice the metal's surface energy if that is less. The contact angle follows from it by the Young–Dupré equation.", "method": "r²SCAN+rVV10 with PAW at 450 eV, in the DFT code. The learned potential PET-MAD searched for the face's reconstruction and the film's placing, and DFT relaxed the lowest that it found, with the ceramic's lower half held and the film's outer layers rigid. There is no dipole correction. Each material's crystal and surface energy, and an insulator's band edges, were calculated once beforehand, and aren't among this design's timed runs.", "check_against_measurements": {"summary": "The work of adhesion was compared with published wetting, mostly read at second hand (Harding 1970, Ogino 1973, Li 1992, Gladkikh 2015, and others). Nearly all is of liquid drops, whose works were divided by 0.78, the median ratio of the liquids' measured tensions to the calculated surface energies. On 46 pairs, changes were 0.73 J/m² off, against 0.84 for predicting none, but changes of substrate alone were no better than predicting none, and Fe, Co and Ni on silica came out about 1 J/m² too low. So the least change is supported only for a change of metal. A single contact angle, fitted to all pairs, does better, at 0.60. Pairs that reacted in the laboratory were left out, though some are allowed here, such as Ti on MgO. The angle was not scored, and the height and the barrier are unchecked. Three pairs that were found later, on Y₂O₃ and BaTiO₃, were missed by 0.4 to 0.6 J/m², and leave those figures nearly as they are. Only 16 of the listed crystals were compared, so the rest are unchecked, as are films of Sb, Bi and compounds.", "properties": {"work of adhesion": {"bar": "missed, with an error in a change of 0.73 J/m² where at most 0.45 was allowed, and 73% of signs right where 80% were needed", "least_change_taken_as_resolved": "0.8 J/m²"}}, "failed": {"a work of adhesion's change between two substrates": "an error in a change of 0.68 J/m², against a bar of 0.45 and 0.60 for predicting no change"}}, "known_limit": "The work to part is the strained film's, while the metal's surface energy is the unstrained one. The contact angle, the cap on the work of adhesion and any interface energy therefore mix the two, and may be biased where the strain changes the film's area by over 5%, as it does in this cell. The size of that bias wasn't calculated.", "warnings": ["A barrier below about 1 eV may be no barrier at all, since r²SCAN's Fermi level stops near its own conduction edge, which lies up to 0.8 eV below HSE06's.", "There is no Hubbard U, and no spin unless the metal is a magnet, so electrons that pass to the oxide's cations are poorly described."], "work_of_adhesion_J_per_m2": 0.56, "work_to_part_J_per_m2": 0.56, "work_to_part_before_sides_relax_J_per_m2": 0.59, "work_to_part_by_PET_MAD_J_per_m2": 0.11, "given_back_as_sides_relax_J_per_m2": {"film": 0.01, "ceramic": 0.03}, "contact_angle_degrees": 127, "metal_surface_energy_J_per_m2": 1.39, "ceramic_surface_energy_mean_of_both_faces_J_per_m2": 0.91, "first_layer_above_highest_ceramic_atom_angstrom": 2.38, "first_layer_to_nearest_ceramic_atom": {"Au–O": {"least_angstrom": 2.46, "mean_angstrom": 2.96, "film_atoms": 10, "film_atoms_near_the_least": 3, "near_means_within_angstrom": 0.35}, "Au–Ti": {"least_angstrom": 3.2, "mean_angstrom": 3.66, "film_atoms": 10, "film_atoms_near_the_least": 4, "near_means_within_angstrom": 0.35}}, "in_the_top_angstrom_of_a_cell_of_the_bare_face": "2 O and 1 Ti", "area_angstrom2": 77.4, "film_principal_strains": [-0.0206, -0.06], "angle_as_laid_between_film_shortest_in_plane_bond_and_face_shortest_repeat_degrees": 21.2, "k_mesh": [5, 2, 1], "electron_barrier_with_HSE06_edges_eV": 0.41, "ceramic_HSE06_gap_on_its_mesh_eV": 3.67, "barrier_range_over_the_middle_atoms_eV": 0.25, "barrier_definition": "The bulk's HSE06 conduction edge, lined up on the electrostatic potential at the slab's middle atoms, less the slab's r²SCAN+rVV10 Fermi level. The range is the span of those atoms' line-ups. That span is between single sites of a thin, relaxed slab, and isn't the mean's error. In 173 test designs the innermost atoms alone moved the mean by at most about 0.25 eV.", "bulk_HSE06_and_r2SCAN_edges_seconds_on_16_CPUs": 140, "structure_relaxed_by_PET_MAD": {"cell_angstrom": [[-4.156, 3.543, 0.0], [-9.377, -10.629, 0.0], [0.0, 0.0, 29.296]], "elements": ["O", "O", "O", "O", "Ti", "Ti", "Ti", "Ti", "O", "O", "O", "O", "O", "O", "O", "O", "Ti", "Ti", "Ti", "Ti", "O", "O", "O", "O", "O", "O", "O", "O", "Ti", "Ti", "Ti", "Ti", "O", "O", "O", "O", "O", "O", "O", "O", "Ti", "Ti", "Ti", "Ti", "O", "O", "O", "O", "O", "O", "O", "O", "Ti", "Ti", "Ti", "Ti", "O", "O", "O", "O", "O", "O", "O", "O", "Ti", "Ti", "Ti", "Ti", "O", "O", "O", "O", "Au", "Au", "Au", "Au", "Au", "Au", "Au", "Au", "Au", "Au", "Au", "Au", "Au", "Au", "Au", "Au", "Au", "Au", "Au", "Au", "Au", "Au", "Au", "Au", "Au", "Au", "Au", "Au", "Au", "Au", "Au", "Au", "Au", "Au", "Au", "Au", "Au", "Au", "Au", "Au"], "positions_angstrom": [[-8.068, -5.076, 5.5], [-6.762, -1.533, 5.5], [-9.373, -8.618, 5.5], [-5.457, 2.01, 5.5], [-9.578, -4.518, 6.312], [-4.117, -4.518, 6.312], [-10.883, -8.061, 6.312], [-2.812, -0.976, 6.312], [-10.72, -6.11, 6.119], [-9.415, -2.567, 6.119], [-2.648, 0.976, 6.119], [-3.954, -2.567, 6.119], [-7.262, -7.383, 6.902], [-5.957, -3.84, 6.902], [-12.723, -7.383, 6.902], [-4.652, -0.298, 6.902], [-8.262, -9.027, 6.95], [-6.956, -5.484, 6.95], [-4.346, 1.602, 6.95], [-5.651, -1.941, 6.95], [-8.734, -4.829, 7.853], [-7.429, -1.286, 7.853], [-10.04, -8.372, 7.853], [-1.968, -1.286, 7.853], [-12.087, -5.606, 8.957], [-6.627, -5.606, 8.957], [-4.016, 1.48, 8.957], [-5.321, -2.063, 8.957], [-8.311, -4.986, 9.723], [-7.006, -1.443, 9.723], [-9.616, -8.528, 9.723], [-1.545, -1.443, 9.723], [-9.312, -6.629, 9.87], [-8.007, -3.086, 9.87], [-1.241, 0.457, 9.87], [-6.702, 0.457, 9.87], [-10.063, -4.34, 10.409], [-4.602, -4.34, 10.409], [-11.368, -7.883, 10.409], [-3.296, -0.797, 10.41], [-11.099, -5.971, 10.503], [-5.637, -5.972, 10.5], [-3.025, 1.115, 10.499], [-4.332, -2.43, 10.5], [-8.588, -8.91, 11.338], [-7.282, -5.365, 11.342], [-4.67, 1.72, 11.341], [-5.98, -1.824, 11.336], [-10.648, -6.135, 12.44], [-9.342, -2.594, 12.437], [-2.573, 0.951, 12.438], [-3.887, -2.592, 12.437], [-8.24, -9.04, 13.343], [-6.934, -5.5, 13.339], [-4.326, 1.584, 13.336], [-5.637, -1.948, 13.334], [-7.942, -7.134, 13.401], [-6.63, -3.591, 13.4], [-13.4, -7.14, 13.399], [-5.343, -0.041, 13.379], [-8.654, -4.858, 14.136], [-7.353, -1.31, 14.14], [-9.965, -8.404, 14.146], [-1.881, -1.321, 14.152], [-9.774, -6.456, 13.961], [-8.46, -2.918, 13.952], [-1.696, 0.623, 13.953], [-3.01, -2.912, 13.956], [-11.311, -5.891, 14.803], [-5.837, -5.901, 14.809], [-3.239, 1.155, 14.814], [-4.54, -2.318, 14.801], [-12.87, -10.002, 17.3], [-10.9, -7.901, 17.344], [-9.053, -5.77, 17.28], [-7.278, -3.599, 17.268], [-14.69, -12.201, 17.287], [-14.912, -8.19, 17.295], [-12.995, -6.141, 17.307], [-11.139, -3.995, 17.339], [-9.313, -1.776, 17.312], [-16.7, -10.369, 17.317], [-14.793, -10.18, 19.51], [-12.92, -8.059, 19.514], [-11.036, -5.934, 19.522], [-9.182, -3.79, 19.511], [-7.299, -1.679, 19.508], [-12.721, -11.945, 19.504], [-10.844, -9.83, 19.52], [-8.955, -7.701, 19.527], [-7.1, -5.553, 19.522], [-5.218, -3.444, 19.517], [-12.816, -9.993, 21.746], [-10.94, -7.867, 21.746], [-9.065, -5.741, 21.746], [-7.19, -3.616, 21.746], [-14.691, -12.119, 21.746], [-14.894, -8.221, 21.746], [-13.018, -6.096, 21.746], [-11.143, -3.97, 21.746], [-9.268, -1.844, 21.746], [-16.769, -10.347, 21.746], [-14.792, -10.17, 23.796], [-12.917, -8.044, 23.796], [-11.042, -5.918, 23.796], [-9.166, -3.793, 23.796], [-7.291, -1.667, 23.796], [-12.715, -11.941, 23.796], [-10.839, -9.816, 23.796], [-8.964, -7.69, 23.796], [-7.089, -5.564, 23.796], [-5.213, -3.438, 23.796]]}, "structure_relaxed_by_DFT": {"cell_angstrom": [[-4.156, 3.543, 0.0], [-9.377, -10.629, 0.0], [0.0, 0.0, 29.296]], "elements": ["O", "O", "O", "O", "Ti", "Ti", "Ti", "Ti", "O", "O", "O", "O", "O", "O", "O", "O", "Ti", "Ti", "Ti", "Ti", "O", "O", "O", "O", "O", "O", "O", "O", "Ti", "Ti", "Ti", "Ti", "O", "O", "O", "O", "O", "O", "O", "O", "Ti", "Ti", "Ti", "Ti", "O", "O", "O", "O", "O", "O", "O", "O", "Ti", "Ti", "Ti", "Ti", "O", "O", "O", "O", "O", "O", "O", "O", "Ti", "Ti", "Ti", "Ti", "O", "O", "O", "O", "Au", "Au", "Au", "Au", "Au", "Au", "Au", "Au", "Au", "Au", "Au", "Au", "Au", "Au", "Au", "Au", "Au", "Au", "Au", "Au", "Au", "Au", "Au", "Au", "Au", "Au", "Au", "Au", "Au", "Au", "Au", "Au", "Au", "Au", "Au", "Au", "Au", "Au", "Au", "Au"], "positions_angstrom": [[-8.068, -5.076, 5.5], [-6.762, -1.533, 5.5], [-9.373, -8.618, 5.5], [-5.457, 2.01, 5.5], [-9.578, -4.518, 6.312], [-4.117, -4.518, 6.312], [-10.883, -8.061, 6.312], [-2.812, -0.976, 6.312], [-10.72, -6.11, 6.119], [-9.415, -2.567, 6.119], [-2.648, 0.976, 6.119], [-3.954, -2.567, 6.119], [-7.262, -7.383, 6.902], [-5.957, -3.84, 6.902], [-12.723, -7.383, 6.902], [-4.652, -0.298, 6.902], [-8.262, -9.027, 6.95], [-6.956, -5.484, 6.95], [-4.346, 1.602, 6.95], [-5.651, -1.941, 6.95], [-8.734, -4.829, 7.853], [-7.429, -1.286, 7.853], [-10.04, -8.372, 7.853], [-1.968, -1.286, 7.853], [-12.087, -5.606, 8.957], [-6.627, -5.606, 8.957], [-4.016, 1.48, 8.957], [-5.321, -2.063, 8.957], [-8.311, -4.986, 9.723], [-7.006, -1.443, 9.723], [-9.616, -8.528, 9.723], [-1.545, -1.443, 9.723], [-9.312, -6.629, 9.87], [-8.007, -3.086, 9.87], [-1.241, 0.457, 9.87], [-6.702, 0.457, 9.87], [-10.067, -4.339, 10.41], [-4.606, -4.338, 10.413], [-11.372, -7.882, 10.411], [-3.3, -0.796, 10.412], [-11.098, -5.97, 10.522], [-5.638, -5.971, 10.521], [-3.027, 1.116, 10.516], [-4.331, -2.429, 10.522], [-8.6, -8.903, 11.329], [-7.294, -5.359, 11.332], [-4.683, 1.726, 11.332], [-5.99, -1.814, 11.328], [-10.666, -6.126, 12.449], [-9.365, -2.591, 12.447], [-2.594, 0.958, 12.444], [-3.905, -2.582, 12.451], [-8.276, -9.015, 13.328], [-6.973, -5.478, 13.331], [-4.366, 1.604, 13.329], [-5.68, -1.925, 13.321], [-7.986, -7.116, 13.386], [-6.676, -3.575, 13.383], [-13.446, -7.12, 13.382], [-5.387, -0.02, 13.375], [-8.684, -4.848, 14.133], [-7.389, -1.298, 14.126], [-9.993, -8.39, 14.144], [-1.912, -1.304, 14.155], [-9.816, -6.441, 13.999], [-8.501, -2.905, 13.985], [-1.73, 0.64, 13.973], [-3.054, -2.895, 13.999], [-11.364, -5.872, 14.793], [-5.884, -5.877, 14.802], [-3.279, 1.184, 14.8], [-4.601, -2.294, 14.792], [-12.861, -9.973, 17.196], [-10.907, -7.876, 17.22], [-9.045, -5.764, 17.158], [-7.263, -3.575, 17.148], [-14.633, -12.204, 17.176], [-14.938, -8.201, 17.178], [-13.036, -6.148, 17.184], [-11.151, -4.011, 17.209], [-9.308, -1.775, 17.189], [-16.664, -10.405, 17.172], [-14.78, -10.193, 19.357], [-12.922, -8.047, 19.364], [-11.033, -5.933, 19.367], [-9.186, -3.792, 19.352], [-7.291, -1.69, 19.354], [-12.711, -11.963, 19.355], [-10.853, -9.825, 19.365], [-8.949, -7.702, 19.369], [-7.098, -5.554, 19.353], [-5.208, -3.455, 19.357], [-12.818, -10.004, 21.547], [-10.942, -7.878, 21.547], [-9.067, -5.752, 21.547], [-7.192, -3.627, 21.547], [-14.693, -12.13, 21.547], [-14.896, -8.232, 21.547], [-13.02, -6.107, 21.547], [-11.145, -3.981, 21.547], [-9.27, -1.855, 21.547], [-16.771, -10.358, 21.547], [-14.794, -10.181, 23.597], [-12.919, -8.055, 23.597], [-11.044, -5.93, 23.597], [-9.168, -3.804, 23.597], [-7.293, -1.678, 23.597], [-12.717, -11.952, 23.597], [-10.841, -9.827, 23.597], [-8.966, -7.701, 23.597], [-7.091, -5.575, 23.597], [-5.215, -3.45, 23.597]]}, "run_times": ["search of a film's placings with PET-MAD (112 atoms): 56 s on 16 vCPUs (AMD EPYC).", "r²SCAN+rVV10 relaxation of a slab, 5 runs (40 to 112 atoms): 81 to 347 s each on 16 vCPUs (AMD EPYC, Intel Xeon).", "r²SCAN+rVV10 levels of a slab (112 atoms): 147 s on 16 vCPUs (Intel Xeon)."]}